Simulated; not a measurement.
{"formula": "Cu3TaTe3S", "space_group": "R3m", "property": "large polarons", "method": {"name": "r²SCAN+rVV10, by Fröhlich's model and Feynman's solution of it, from the band masses, the Born charges and the vibrations at Γ, with the response to a field in r²SCAN", "program": "dft", "known_error": "In our tests on six simple semiconductors and halides, the electrons' coupling lay within 20% of the value that follows from measurements in five (listed by Devreese, arXiv:cond-mat/0004497) and was half of it in CuCl (whose measured phonon we took from memory), and holes, edges of d or f bands and compounds of Pb, Bi or Po weren't tested."}, "notes": ["Spin–orbit coupling is left out. Where an edge is made of the levels of Ta or Te, other than s levels, it can change that carrier's mass severalfold, and the other values change with the mass.", "Masses are in electron masses, at the polar phonons' energy from each band edge, and α is the Fröhlich coupling. The model leaves out short-range forces, which can trap a carrier whatever its α.", "Here k is in the reciprocal vectors of the cell that is given.", "The remaining notes are on the crystal's structure and ground state.", "r²SCAN+rVV10 puts Cu's and Ag's filled d levels too high, so such a compound's gap is typically 0.6 to 1.1 eV too narrow, and can close."], "caution": "Some of these results are doubtful; see the notes after them.", "values": {"electron_frohlich_coupling": 0.103, "electron_polaron_binding_meV": 2.7, "electron_polaron_mass_m_e": 1.0, "hole_frohlich_coupling": 0.063, "hole_polaron_binding_meV": 1.7, "hole_polaron_mass_m_e": 0.39, "mean_longitudinal_polar_phonon_meV": 26}, "structure": {"cell": {"a": 8.12, "c": 10.245}, "sites": [["Cu", "9b", 0.161, 0.839, 0], ["Ta", "3a", 0, 0, 0.1705], ["Te", "9b", 0.1776, 0.8224, 0.2544], ["S", "3a", 0, 0, 0.9452]], "relaxed_in": "r²SCAN+rVV10", "starting_structure": "a calculated one, made by putting other elements into a structure from the Materials Project or the Crystallography Open Database and relaxing it with the learned potential PET-OMat"}, "ground_state": {"method": "r²SCAN+rVV10", "program": "dft", "energy_above_hull_meV_per_atom": 18, "magnetic_order": "none"}, "notes_on_the_results": {"notes": ["ε∞ is 8.18 and ε₀ is 8.46, and 1/ε∞ − 1/ε₀, as a mean over directions, is 0.00412. The longitudinal polar modes that screen most lie between 13 and 50 meV. One mean stands for them only roughly.", "Electrons, at the zone-boundary point k = (0.5, 0, 0.5): the conductivity mass is 0.99, and α uses ⟨√m⟩² = 1.1. Summed over the polar modes, α is 0.10, and with a mean phonon of 26 meV the length √(ħ/2mω) is 11.5 Å. The polaron is bound by 2.7 meV, and its mass is 1.0. With the band's anisotropy, the coupling is taken to add to the polaron's mass as α = 0.12 would in a round band. By direction and band, the masses run from about 0.62 to 3.1 or more, so one mass stands for them only roughly.", "Holes, at the zone-boundary point k = (0, 0, 1.5): the conductivity mass is 0.38, and α uses ⟨√m⟩² = 0.40. Summed over the polar modes, α is 0.06, and with a mean phonon of 26 meV the length √(ħ/2mω) is 19.0 Å. The polaron is bound by 1.7 meV, and its mass is 0.39.", "With so narrow a calculated gap, ε∞ and a light band's mass can be far off, and the polarons' values with them."]}, "run_times": {"this_property": ["r²SCAN+rVV10 finite-difference Γ-point phonons with their ground state (8 atoms, 108 k-points): 46 s on 16 vCPUs (AMD EPYC).", "r²SCAN DFPT permittivity and Born charges with their ground state (8 atoms, 108 k-points, further k-points of its own for the field's response): 17 s on 16 vCPUs (AMD EPYC).", "r²SCAN+rVV10 single point with band energies (8 atoms, 54 k-points, bands at 98 k-points): 12 s on 16 vCPUs (AMD EPYC).", "r²SCAN+rVV10 single point with band energies (8 atoms, 54 k-points, bands at 56 k-points): 30 s on 4 vCPUs (Intel Xeon).", "Together these used 22 vCPU-minutes."]}}